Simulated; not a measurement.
{"formula": "ScAlSe3", "space_group": "Pnma", "property": "refractive index and optical absorption", "method": {"name": "r²SCAN+rVV10 by independent particles, moved to HSE06's gap, without excitons, local fields, phonons or spin–orbit coupling", "program": "dft", "known_error": "In our tests on 54 crystals with direct gaps over 1.2 eV, it missed the refractive index measured below the gap by 3% on average, while Abbe numbers were about a quarter too high, and absorption near the edge was often only half the measured."}, "notes": ["The onsets share the error of HSE06's gap. In our tests on 150 semiconductors to which it gave 1 to 4 eV, HSE06 missed the measured gap by 0.3 eV on average, and was up to about 1 eV too narrow in ionic ones.", "The remaining notes are on the crystal's structure and ground state.", "The gap in r²SCAN+rVV10 is typically 20 to 30% too narrow, by our tests."], "caution": "Some of these results are doubtful; see the notes after them.", "structure": {"cell": {"a": 10.479, "b": 3.844, "c": 12.777}, "sites": [["Sc", "4c", 0.1006, 0.25, 0.1159], ["Al", "4c", 0.2741, 0.25, 0.7989], ["Se", "4c", 0.0847, 0.25, 0.9016], ["Se", "4c", 0.0922, 0.25, 0.3306], ["Se", "4c", 0.2252, 0.25, 0.6172]], "relaxed_in": "r²SCAN+rVV10", "starting_structure": "a guess, made by putting other elements into another crystal's structure, and relaxing or resizing it with learned potentials"}, "values": {"refractive_index_at_long_wavelengths": 2.46, "electronic_permittivity": 6.04, "refractive_index_at_589_nm": 2.65, "refractive_index_at_589_nm_by_polarisation": {"along a": 2.62, "along b": 2.75, "along c": 2.59}, "birefringence_at_long_wavelengths": 0.099, "birefringence_at_589_nm": 0.16, "abbe_number": null, "onset_of_direct_absorption_at_1_per_μm_eV": 2.88, "onset_above_band_gap_eV": 0.23, "onset_of_direct_absorption_at_10_per_μm_eV": 3.0, "direct_absorption_at_589_nm_per_μm": 0, "efficiency_of_an_ideal_solar_cell_0.5_μm_thick_by_direct_absorption_percent": 6.0}, "ground_state": {"method": "r²SCAN+rVV10", "program": "dft", "energy_above_hull_meV_per_atom": 0, "magnetic_order": "none"}, "notes_on_the_results": {"notes": ["Every transition is moved up by 0.58 eV, which makes the least direct gap 2.64 eV, as in HSE06. That is also its band gap.", "The transition across r²SCAN+rVV10's least direct gap, at Γ, is forbidden or nearly so: its Kane energy 2|p|²/m is under 0.01 eV. The first transition at that point whose mean Kane energy is 1 eV or more lies 0.38 eV higher.", "Some polarisation reaches 1 per μm at 2.85 eV, and at 3.09 eV all of them do, a spread of 0.24 eV. By axis, it is first reached at 2.91 eV along a, 2.85 eV along b and 3.09 eV along c.", "Up to 10 eV, the mean ε₂, smoothed by 0.1 eV, has peaks of 5.6 at 3.7 eV, 8.3 at 5.2 eV, 7.3 at 6.7 eV and 7.2 at 7.8 eV.", "The mean index rises by 0.1978 from 656 to 486 nm, for an Abbe number of 8.3, which doesn't count, since the crystal absorbs at or near those wavelengths.", "Sunlight (AM1.5G) offers 4.6 mA/cm² above the band gap of 2.64 eV, of which a film 500 nm thick on a mirror, with no reflection at its front, absorbs 2.8. With only the radiative loss of a perfect absorber with that gap, a film's efficiency would be 6.0%.", "Spin–orbit coupling, which is left out, narrows the band gap by 0.08 eV, and may move the onsets by as much.", "The remaining notes are on the crystal's structure and ground state.", "An estimate puts this formula's other structure higher. It rests on a stored DFT result in the DFT code's r²SCAN, shifted by a fit to the scale of the DFT code's r²SCAN+rVV10. Only the shift depends on a structure that a learned potential relaxed."]}, "run_times": {"this_property": ["HSE06 single point with band energies (20 atoms, 24 k-points, bands at 5 k-points): 35 s on 32 vCPUs (AMD EPYC).", "r²SCAN+rVV10 single point with independent-particle optics (20 atoms, 40 k-points, 20-point k-mesh for the optics, 237 bands, k·p interpolation between the k-points): 3.5 min on 4 vCPUs (AMD EPYC).", "r²SCAN+rVV10 single point with independent-particle optics (20 atoms, 40 k-points, 1 k-point for the optics, 56 empty bands): 50 s on 4 vCPUs (AMD EPYC).", "Together these used 36 vCPU-minutes."]}}